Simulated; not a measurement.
{"material": "amorphous W₅₀N₃₉Si₁₁", "nominal_atomic_percent": {"N": 39.0, "Si": 11.0, "W": 50.0}, "how_its_cells_were_made": "The learned potential PET-MAD-S 1.6 cooled 6 melts of about 100 atoms (starting temperature 3400 to 4000 K) at 75 to 87 K/ps, with its pressure corrected to DFT's, to 45% of their starting temperature, and then to 300 K in a few ps. VASP, in r²SCAN at one k-point, without spin, then relaxed each glass's atoms and volume at 0 K. Springs keep nitrogen atoms from pairing while a cell is hot, so a real melt might lose that nitrogen as gas. So fast a quench leaves more disorder than a real glass has, and the composition may really crystallise or unmix. A quench can leave far fewer Si–N bonds than a sputtered film has.", "cell": "Number 2 of 6. One cell's values scatter about the glass's.", "atoms_in_the_cell": {"N": 40, "Si": 11, "W": 51}, "structure": {"method": "A learned potential's quench, relaxed in r²SCAN by VASP.", "cubic_cell_side_angstrom": 11.02, "positions_angstrom": {"N": [[0.38, 8.51, 1.87], [8.0, 1.44, 3.32], [4.4, 3.93, 4.84], [4.99, 4.5, 7.71], [9.27, 10.11, 1.31], [7.65, 1.01, 0.36], [1.18, 8.18, 4.56], [10.58, 10.63, 7.58], [3.79, 9.29, 4.93], [10.98, 2.04, 6.78], [4.24, 9.06, 0.15], [8.52, 5.56, 6.96], [0.85, 5.68, 1.44], [10.37, 3.62, 2.53], [9.0, 6.62, 10.4], [6.42, 2.32, 6.61], [8.29, 0.16, 6.57], [5.85, 2.92, 2.51], [2.58, 3.32, 2.22], [2.38, 10.65, 1.17], [6.76, 6.03, 8.85], [7.59, 8.91, 9.33], [10.18, 6.16, 3.4], [4.02, 1.51, 10.48], [2.15, 10.31, 9.11], [0.28, 4.3, 8.75], [1.78, 10.66, 6.35], [8.26, 3.02, 8.54], [3.11, 2.02, 7.42], [2.69, 1.11, 4.07], [3.45, 6.57, 5.4], [5.4, 0.48, 5.3], [8.46, 7.6, 4.13], [4.51, 8.4, 8.38], [7.71, 7.92, 1.12], [5.42, 10.52, 2.5], [0.11, 0.96, 2.31], [5.36, 11.01, 8.58], [10.43, 10.26, 4.39], [4.89, 7.88, 3.17]], "Si": [[9.29, 4.27, 1.22], [4.82, 4.94, 10.86], [1.05, 7.56, 10.36], [0.34, 4.99, 2.95], [1.3, 3.24, 9.91], [10.33, 3.23, 5.68], [6.88, 8.38, 6.58], [1.14, 4.71, 5.32], [10.87, 7.79, 7.87], [10.48, 1.06, 10.06], [1.69, 7.23, 1.7]], "W": [[6.46, 3.98, 9.08], [3.09, 4.68, 3.54], [0.22, 9.45, 6.01], [4.47, 8.01, 6.41], [5.72, 9.73, 4.27], [4.92, 1.26, 7.26], [4.87, 6.07, 2.17], [8.51, 2.58, 10.53], [1.58, 3.4, 7.39], [0.38, 10.41, 1.05], [1.96, 5.72, 8.92], [6.52, 5.9, 6.69], [6.0, 1.23, 10.1], [6.83, 4.12, 1.09], [1.57, 7.06, 6.26], [8.92, 5.65, 4.93], [6.48, 1.17, 1.9], [8.54, 6.98, 8.49], [3.59, 4.88, 6.36], [2.07, 0.9, 10.41], [8.24, 6.33, 2.33], [8.47, 10.4, 10.47], [7.25, 1.08, 5.19], [10.67, 5.35, 10.47], [7.94, 3.52, 6.6], [9.7, 8.18, 0.62], [2.97, 7.58, 3.82], [2.44, 4.68, 0.57], [10.27, 8.21, 3.59], [9.39, 0.08, 3.0], [10.52, 5.43, 7.31], [8.89, 9.51, 7.75], [2.17, 1.35, 2.35], [6.85, 6.6, 10.83], [9.33, 1.43, 7.81], [5.88, 8.57, 1.48], [3.83, 3.23, 9.18], [4.34, 10.88, 0.89], [6.12, 4.45, 4.04], [4.32, 2.82, 1.05], [3.37, 0.05, 5.45], [8.47, 9.53, 4.99], [8.67, 3.36, 3.84], [3.62, 7.23, 0.0], [6.53, 7.17, 4.32], [5.71, 9.45, 9.74], [0.07, 2.51, 0.9], [4.63, 6.27, 8.76], [2.48, 8.35, 8.44], [0.16, 9.74, 9.44], [1.15, 0.79, 7.91]]}}, "density": {"method": "The volume that VASP's r²SCAN gave after the learned potential's quench.", "known_error": "Against 31 measured amorphous metals it was 3% high on average, and its root-mean-square error in a change was 9%.", "g_per_cm3": 12.7}, "resistivity": {"method": "Calculated by the Kubo–Greenwood formula, in r²SCAN without spin, by our plane-wave PAW DFT code, at 500 eV on a shifted 3×3×3 mesh. The formula's delta function is broadened to a half-width of 0.1 eV at 1/e of its height. The conductivity is averaged over the axes. The structure is VASP's relaxed one, with no thermal motion, so the temperature enters only by the Fermi function. Spin–orbit coupling, localisation beyond the cell, and a real sample's impurities, voids and surfaces are left out.", "known_error": "It narrowly missed our bar on 93 measured amorphous metals with under 40% of Mn, Fe and Co. It was about 10% low on average, and the root-mean-square error of the logarithm was 26% (32% among films), against 53% for one constant. By a split made afterwards, the 71 that are based on transition metals give 21% against 28%, with 83% of clearly different pairs in the right order, where our bar is 85%. All ten that measure over 300 µΩ cm came out at 0.4 to 0.7 of that. Only one of the 93 held nitrogen, and none was a boride or phosphide of an early transition metal.", "cautions": ["Some of these results are doubtful; see the notes after them."], "at_300_k_microohm_cm": 311.0, "at_other_broadenings_microohm_cm": {"0.05 eV": 388.0, "0.2 eV": 297.0, "0.4 eV": 269.0}, "notes_on_the_results": {"cautions": ["In this cell, the program found no broadening at which the conductivity is level at 300 K.", "Halving or doubling the broadening changes it by over a fifth, so it isn't converged.", "The ten checked alloys that were calculated at over 200 µΩ cm came out at 0.5 to 1.4 of their measured values, and mostly too low."]}}, "density_of_states": {"method": "Our sums over the same levels, in r²SCAN without spin, by our plane-wave PAW DFT code, each broadened by exp(−x²/s²) with s = 0.15 eV, and counting both spins.", "known_error": "It wasn't checked against measurements. A measured Sommerfeld coefficient is larger than the bare one, by the electrons' coupling to vibrations and spins.", "at_the_fermi_level_per_ev_and_atom": 0.36}, "run_times": ["r²SCAN ground state and Kubo–Greenwood sums in our DFT code (102 atoms): 163 s on 16 vCPUs (AMD EPYC)."]}